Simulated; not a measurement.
{"formula": "SnTeSe", "space_group": "Pnma", "property": "relaxed structure and formation energy", "method": {"name": "r²SCAN+rVV10", "program": "dft"}, "notes": ["A learned potential took the relaxation's first steps, and DFT finished it. No distortion of lower symmetry was looked for, except any that an order of spins or orbitals brings, so the crystal may be unstable against one.", "The values with spin–orbit coupling rest on a further run, with no atom moved. All the others leave it out.", "The hull is built from a list of measured and predicted phases of these elements, in the same method. Most of those were relaxed by a learned potential and then loosely by DFT, which in a few left the potential's cell as it was.", "The states at the Fermi level are averaged over about 0.1 eV.", "The formation energy is relative to grey Sn, trigonal Te and trigonal Se.", "Our list of phases has no other structure of this formula, so none was compared."], "structure": {"cell": {"a": 16.053, "b": 4.051, "c": 5.883}, "sites": [["Sn", "4c", 0.186, 0.25, 0.1432], ["Te", "4c", 0.4586, 0.25, 0.6414], ["Se", "4c", 0.1972, 0.25, 0.6793]], "relaxed_in": "r²SCAN+rVV10", "before_relaxation": {"source": "a calculated one from the Alexandria database", "space_group": "Pnma", "cell": {"a": 16.683, "b": 4.111, "c": 6.076}, "sites": [["Sn", "4c", 0.1886, 0.25, 0.1199], ["Te", "4c", 0.4582, 0.25, 0.6243], ["Se", "4c", 0.1999, 0.25, 0.6642]]}}, "values": {"formation_energy_eV_per_atom": -0.234, "energy_above_hull_meV_per_atom": 85, "cohesive_energy_eV_per_atom": 3.12, "band_gap_eV": 0.0, "states_at_fermi_level_per_eV_per_atom": 0.12, "unenhanced_sommerfeld_coefficient_mJ_per_K2_per_mol_of_atoms": 0.29, "density_g_per_cm3": 5.65, "volume_Å3_per_atom": 31.88, "magnetic_order": "none", "formation_energy_with_spin_orbit_eV_per_atom": -0.232, "band_gap_with_spin_orbit_eV": 0.0, "states_at_fermi_level_with_spin_orbit_per_eV_per_atom": 0.14, "dimensions_of_bonding": 3, "is_polar": false, "nearest_neighbours_Å": {"Sn–Se": 2.74, "Te–Te": 2.94}, "neighbours": {"Sn": "4 Se (1 at 2.74, 2 at 2.77 and 1 at 3.16 Å) and 2 Te at 3.08 Å [SnSe₄Te₂ octahedron, uneven bonds, angles 82 to 94°]", "Te": "2 Te at 2.94 Å and 2 Sn at 3.08 Å", "Se": "4 Sn (1 at 2.74, 2 at 2.77 and 1 at 3.16 Å)"}, "lowest_mixture_of_other_formulas": [{"formula": "SnSe2", "space_group": "P-3m1", "share_of_atoms": 0.5, "formation_energy_eV_per_atom": -0.443, "structure_is_from": "the Materials Project"}, {"formula": "Sn3Te4", "space_group": "R-3m", "share_of_atoms": 0.389, "formation_energy_eV_per_atom": -0.252, "structure_is_from": "Alexandria"}, {"formula": "Te", "share_of_atoms": 0.111}], "energy_above_that_mixture_meV_per_atom": 85}, "notes_on_the_results": {"notes": ["Through its 2 Te and 4 Se, Sn shares edges with 6 Sn, and corners with 2 Sn (Sn–Se–Sn 173°).", "No moments survive from a start with parallel spins.", "It has no gap, as the valence and conduction bands overlap, by at least 0.22 eV.", "With spin–orbit coupling it has no gap, as the valence and conduction bands overlap by at least 0.19 eV. Without it there is none, as they overlap by at least 0.22 eV. The two overlaps come from different k-points, so a change in them needn't all be the coupling's."], "on_the_method": {"known_error": "On compounds with a large volume per atom in our tests, it missed measured formation enthalpies by 0.06 eV per atom and volumes by 1.7% on average. Its competing phases and elements may have used any of our builds. Put on one zero, their energies agreed within 0.13 meV per atom in nine of ten, but about one magnetic run in fifty ended in another state."}}, "run_times": {"relaxation_and_ground_state": ["The learned potential PET-MAD, first guess at the structure, which DFT may not use (12 atoms): 11 s on 4 vCPUs (AMD EPYC).", "r²SCAN+rVV10 single point, 2 runs (12 atoms): 15 s (100 k-points, light settings) and 16 s (24 k-points, spin-polarised) on 4 vCPUs (AMD EPYC).", "r²SCAN+rVV10 single point, 2 runs (12 atoms): 10 s (100 k-points, spin-polarised, light settings) and 15 s (252 k-points) on 16 vCPUs (AMD EPYC).", "r²SCAN+rVV10 relaxation (12 atoms, 100 k-points, 9 steps): 24 s on 16 vCPUs (AMD EPYC).", "r²SCAN+rVV10 single point with band energies, 4 runs (12 atoms, 120 k-points): from 10 s (bands at 7 k-points) to 26 s (bands at 388 k-points) on 16 vCPUs (AMD EPYC), summing to 71 s.", "r²SCAN+rVV10 single point with density of states (12 atoms, 64 k-points, 512-point k-mesh for the density of states): 16 s on 16 vCPUs (AMD EPYC).", "r²SCAN+rVV10+SOC single point with density of states (12 atoms, 64 k-points, 512-point k-mesh for the density of states): 57 s on 16 vCPUs (AMD EPYC).", "r²SCAN+rVV10+SOC single point with band energies (12 atoms, 64 k-points, bands at 12 k-points): 19 s on 16 vCPUs (AMD EPYC).", "Together these used 59 vCPU-minutes."]}}